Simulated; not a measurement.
{"formula": "Y3Ni2Sn7", "space_group": "Cmmm", "property": "optical response and colour of a metal", "method": {"name": "r²SCAN", "program": "dft", "known_error": "In our tests on 21 metals, its reflectance near 633 nm missed the measured one by 4 percentage points in the median, but by 19 to 28 in copper, TiN and AuAl₂, and in an earlier test by 38 in VN."}, "notes": ["The spectrum is that of independent particles, without local fields or spin–orbit coupling. The free electrons' damping isn't calculated, but taken as 0.1 eV. The transitions between bands are smeared by 0.1 eV, and their lifetimes, which would smooth peaks and dips, are left out.", "A reflectance is a flat surface's at normal incidence, and the colour is that of its mirror reflection in daylight. They and ε are means over polarisations. The film is free-standing and has that mean ε, and the sunlight is AM1.5G. The sphere is far smaller than the wavelength, and a value for a range is a mean over photon energy.", "The lowest plasmon is taken as the first energy at which ε₁ rises through zero with an ε₂ under 2, or under 5 if that zero is sharp. The strongest peak of energy loss can lie far higher. Over 8 eV ε₁ often grazes zero, so the plasmon can be many eV wide, and another zero could have counted. Its energy hasn't been tested against measurement."], "values": {"unscreened_plasma_energy_of_free_electrons_eV": 3.5, "least_unscreened_plasma_energy_over_polarisations_eV": 2.7, "polarisation_of_plasmon_and_onset": "along a", "lowest_plasmon_eV": 13.78, "interband_onset_eV": null, "reflectance_percent": {"450 nm": 58, "550 nm": 56, "633 nm": 59, "650 nm": 60}, "permittivity_at_633_nm": {"ε1": -4.0, "ε2": 21}, "interband_ε2": {"0.5 eV": 75, "0.75 eV": 53, "1 eV": 49, "1.25 eV": 40, "1.5 eV": 32, "2 eV": 20, "3 eV": 15, "5 eV": 8.3}, "plasmonic_quality_−ε1/ε2_at_633_nm": 0.19, "colour_CIELAB": {"L*": 80, "a*": 1, "b*": -1, "C*": 2}, "sunlight_absorbed_by_an_opaque_piece_percent": 37, "daylight_through_a_10_nm_film_percent": 21, "width_of_hyperbolic_range_eV": 0.0, "absorption_of_a_small_sphere_in_water_um2_per_um3": {"400 to 700 nm": 14, "700 to 1350 nm": 4.1}, "mean_interband_ε2_from_800_to_2500_nm": 47}, "structure": {"cell": {"a": 4.566, "b": 27.055, "c": 4.496}, "sites": [["Y", "2a", 0, 0, 0], ["Y", "4j", 0, 0.3153, 0.5], ["Ni", "4i", 0, 0.1288, 0], ["Sn", "2c", 0.5, 0, 0.5], ["Sn", "4i", 0, 0.2188, 0], ["Sn", "4i", 0, 0.41, 0], ["Sn", "4j", 0, 0.0889, 0.5]], "relaxed_in": "r²SCAN", "starting_structure": "a calculated one from the Alexandria database"}, "ground_state": {"method": "r²SCAN", "program": "dft", "energy_above_hull_meV_per_atom": 55, "magnetic_order": "none"}, "notes_on_the_results": {"notes": ["The free electrons' plasma energy is 3.50 eV (4.1 along a, 2.7 along b and 3.5 along c). The plasmon is given for light polarised along a, where the crystal conducts best. With the transitions between bands, the lowest plasmon lies at 13.78 eV, where that polarisation's ε₁ rises through zero and ε₂, with the free electrons' part, is 0.34.", "For light polarised along a, the ε₂ of the transitions between bands is already over 1 at 0.3 eV, the lowest energy that is looked at, so no onset is given. A clear window, in which it stays under 1 just above the plasmon, is looked for only where the plasmon lies under 5 eV.", "At 633 nm, depending on the polarisation, it reflects 60% along a, 57% along b and 59% along c, a contrast of 3 points.", "The absorption of a small sphere of it in water has no strong, clear peak between 0.5 and 5 eV, but rises to 63 μm² per μm³ by 5 eV. The sphere's plasmon needs ε₁ near −3.5 and a small ε₂.", "From 0.3 eV, the lowest energy that is looked at, to 1.29 eV, ε₁ is negative for one polarisation and positive for another, and that is the widest of several such stretches. But to count as hyperbolic it has to be larger in size than ε₂ in both, and no such range is 0.05 eV wide. Within that stretch it comes nearest at 0.73 eV, where ε is −19 + 61i along a, 16 + 58i along b and −15 + 50i along c."]}, "run_times": {"this_property": ["r²SCAN single point with independent-particle optics (12 atoms, 240 k-points, 187 bands, k·p interpolation between the k-points): 4.6 min on 4 vCPUs (Intel Xeon)."]}}